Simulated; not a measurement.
{"formula": "Ca2Rh3O8", "space_group": "C2/m", "property": "effective masses", "method": {"name": "r²SCAN without spin–orbit coupling or phonons, as the bare bands' conductivity masses, averaged over each edge's carriers at 300 K", "program": "The DFT code and BoltzTraP2 26.3.1"}, "notes": ["A carrier's mass is the harmonic mean over directions.", "The distance to the next band is the least at one k-point, among the states within 0.1 eV of the edge.", "The masses are averaged over magnetic domains.", "The moments are held in their order, which a real crystal may have lost at 300 K. Another order, even of nearly the same energy, can halve or double a heavy mass.", "The remaining notes are on the crystal's structure and ground state.", "r²SCAN can choose the wrong magnetic order, or give one to a crystal that really has none."], "caution": "Some of these results are doubtful; see the notes after them.", "values": {"electron_mass_mₑ": 6.4, "electron_masses_by_direction_mₑ": {"along b": 4.0, "at 10° from c": 6.3, "at 10° from the normal to the bc plane": 15}, "electron_density_of_states_mass_mₑ": 10, "effective_density_of_conduction_states_at_300_K_per_cm3": 8e+20, "distance_to_the_next_conduction_band_of_its_spin_eV": 0.01, "hole_mass_mₑ": 4.1, "hole_masses_by_direction_mₑ": {"along b": 2.6, "at 9° from a": 5.8, "at 9° from the normal to the ab plane": 6.1}, "hole_density_of_states_mass_mₑ": 6.1, "effective_density_of_valence_states_at_300_K_per_cm3": 3.8e+20, "distance_to_the_next_valence_band_of_its_spin_eV": 0.01}, "structure": {"cell": {"a": 10.984, "b": 6.149, "c": 5.197, "beta": 110.42}, "sites": [["Ca", "4i", 0.2751, 0, 0.8369], ["Rh", "2a", 0, 0, 0], ["Rh", "4h", 0, 0.2564, 0.5], ["O", "4i", 0.0999, 0, 0.4137], ["O", "4i", 0.3992, 0, 0.5564], ["O", "8j", 0.1052, 0.2226, 0.8966]], "relaxed_in": "r²SCAN", "starting_structure": "a calculated one from the Alexandria database"}, "ground_state": {"method": "r²SCAN", "program": "dft", "energy_above_hull_meV_per_atom": 17, "magnetic_order": "antiferromagnetic"}, "notes_on_the_results": {"notes": ["The gap of these bands, 0.34 eV, is well under HSE06's, 1.57, but HSE06 can overstate the gaps of such compounds, so either may be the nearer.", "The real crystal may be a metal, without these band edges.", "The magnetic cell is twice as large as the crystal's primitive cell. That folds the bands, so the next band can be the same one, brought from another wavevector.", "The remaining notes are on the crystal's structure and ground state.", "In its magnetic order, a distortion strains the crystal by up to 0.3% and shifts atoms by up to 0.01 Å, which is averaged out in the structure that is given.", "Without a U, the gap in r²SCAN of a compound with moments on an open d shell can be several times too narrow.", "The ground state leaves out spin–orbit coupling, which is strong on Rh, and can change or remove the moments, and with them the order and any gap."], "on_the_method": {"known_error": "We have no test on magnets or on bands as narrow as its electrons' and holes', whose masses depend strongly on the functional, and whose real carriers often hop as small polarons."}}, "run_times": {"this_property": ["r²SCAN single point with band energies, 6 runs (26 atoms, 256 k-points, spin-polarised): from 50 s (bands at 2 k-points) to 2.3 min (bands at 320 k-points) on 16 vCPUs (AMD EPYC), summing to 8.7 min.", "BoltzTraP2, band interpolation and Boltzmann transport (26 atoms, 20 bands, 478 irreducible k-points): 11 s on 4 vCPUs (AMD EPYC).", "Together these used 2.3 vCPU-hours."]}}